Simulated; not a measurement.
{"formula": "Sr3Ta2O8", "space_group": "C2/c", "property": "lattice thermal conductivity", "of": {"temperature_K": 600}, "method": {"name": "the phonons' Boltzmann equation with three-phonon, four-phonon and isotope scattering, and wave-like tunnelling between branches, on forces from r²SCAN", "program": "The DFT code, phono3py 4.13 and FourPhonon 1.3, with our own scripts for the force constants", "known_error": "In our test of r²SCAN near 300 K on 7 crystals with such strongly damped phonons, it was typically a factor of 1.4 from the measured value, and mostly too low."}, "notes": ["The crystal is taken as perfectly ordered, and any mixing of its elements on one kind of site, as in a solid solution, would usually lower the conductivity, and greatly if their masses differ widely.", "The conductivity is a mean over directions, for the perfect lattice as it is at 0 K, whether or not that survives to this temperature.", "The force constants were fitted to the forces in 70 randomly displaced supercells, with Born charges found by perturbation theory with r²SCAN.", "The strongest bonds set the cubic forces' share, which says little of a loosely held atom.", "The carriers' medians are weighted by the heat that each mode carries, and that of the free path needn't be the product of the other two. These medians follow whichever modes still carry the heat, so more scattering can raise them.", "Branches are counted from the lowest at each wavevector.", "The phonons' mesh has 250 wavevectors, and a listed mode's share of the heat is that of all its equivalent wavevectors together. The modes nearest Γ also stand for the longer waves that the mesh misses, so their shares, and those of the lowest frequencies, depend on the mesh.", "Tunnelling between branches is in the conductivity, and is left out of the shares of the heat and of the medians.", "The grains' walls are taken to scatter every phonon. The values by axis within one grain have the bulk crystal's tunnelling.", "An element's sites are numbered in the order in which the structure lists them.", "Wavevectors q are in the reciprocal axes of the conventional cell.", "The values leave out spin–orbit coupling.", "The remaining notes are on the crystal's structure and ground state.", "In a wide-gap oxide of Ti, V, Nb, Ta, Mo or W, the gap in r²SCAN is typically 0 to 15% below the measured edge of absorption, by our tests."], "caution": "Some of these results are doubtful; see the notes after them.", "structure": {"cell": {"a": 9.884, "b": 9.082, "c": 9.61, "beta": 112.72}, "sites": [["Sr", "4e", 0, 0.2393, 0.25], ["Sr", "8f", 0.1845, 0.0534, 0.0027], ["Ta", "8f", 0.0668, 0.357, 0.6228], ["O", "8f", 0.0467, 0.4499, 0.4134], ["O", "8f", 0.0552, 0.1774, 0.5208], ["O", "8f", 0.1199, 0.2914, 0.8459], ["O", "8f", 0.2311, 0.0886, 0.297]], "relaxed_in": "r²SCAN", "starting_structure": "a calculated one from the Alexandria database"}, "values": {"conductivity_W_per_m_K": 2.2, "conductivity_by_axis_W_per_m_K": {"a": 2.2, "b": 2.0, "c": 2.5}, "isotopically_pure_conductivity_W_per_m_K": 2.2, "conductivity_in_100_nm_grains_W_per_m_K": 1.8, "conductivity_by_axis_within_one_100_nm_grain_W_per_m_K": {"a": 1.8, "b": 1.6, "c": 2.1}, "frequency_below_which_heat_is_carried_in_100_nm_grains_cm-1": {"50%": 51, "90%": 188}, "percent_of_heat_by_the_lowest_three_branches_in_100_nm_grains": 72, "lattice_thermal_diffusivity_mm2_per_s": 0.89, "isochoric_heat_capacity_MJ_per_m3_K": 2.53, "heat_carriers": {"median_free_path_nm": 25, "median_speed_km_per_s": 2.5, "median_lifetime_ps": 7.5, "percent_of_heat_capacity_that_carries_half_the_heat": 0.47}, "frequency_below_which_heat_is_carried_cm-1": {"50%": 43, "90%": 143}, "percent_of_heat_by_frequency_cm-1": {"0 to 50": 58, "50 to 100": 29, "100 to 150": 4, "150 to 200": 2, "200 to 250": 1, "250 to 300": 0, "300 to 350": 1, "350 to 400": 1, "over 400": 5}, "percent_of_heat_by_branch": {"1": 29, "2": 29, "3": 21, "4": 2, "5": 3, "6": 1, "7 to 78": 14}, "modes_that_carry_the_most_heat": [{"branch": 2, "at": "q = (1/5, 0, 0)", "equivalent_wavevectors": 2, "frequency_cm-1": 21, "speed_km_per_s": 2.8, "lifetime_ps": 57, "percent_of_heat": 3.8}, {"branch": 2, "at": "q = (0, 0, 1/5)", "equivalent_wavevectors": 2, "frequency_cm-1": 20, "speed_km_per_s": 2.8, "lifetime_ps": 40, "percent_of_heat": 2.7}, {"branch": 2, "at": "q = (0, 1/5, 0)", "equivalent_wavevectors": 2, "frequency_cm-1": 19, "speed_km_per_s": 2.6, "lifetime_ps": 43, "percent_of_heat": 2.7}, {"branch": 3, "at": "q = (1/5, 0, −1/5)", "equivalent_wavevectors": 2, "frequency_cm-1": 43, "speed_km_per_s": 5.0, "lifetime_ps": 12, "percent_of_heat": 2.6}, {"branch": 3, "at": "q = (0, 1/5, 0)", "equivalent_wavevectors": 2, "frequency_cm-1": 37, "speed_km_per_s": 4.8, "lifetime_ps": 11, "percent_of_heat": 2.5}, {"branch": 1, "at": "q = (1/5, 0, 0)", "equivalent_wavevectors": 2, "frequency_cm-1": 20, "speed_km_per_s": 2.7, "lifetime_ps": 40, "percent_of_heat": 2.5}, {"branch": 3, "at": "q = (1/5, 0, 0)", "equivalent_wavevectors": 2, "frequency_cm-1": 30, "speed_km_per_s": 4.1, "lifetime_ps": 17, "percent_of_heat": 2.4}, {"branch": 1, "at": "q = (1/5, 1/5, 0)", "equivalent_wavevectors": 4, "frequency_cm-1": 20, "speed_km_per_s": 2.1, "lifetime_ps": 37, "percent_of_heat": 2.4}], "heat_capacity_weighted_anharmonic_linewidth_percent_of_frequency": 5.3, "cubic_forces_at_classical_thermal_displacements_percent_of_harmonic": 21, "four_phonon_percent_of_heat_carrying_phonons_scattering": 8, "tunnelling_percent_of_conductivity": 25}, "ground_state": {"method": "r²SCAN", "program": "dft", "energy_above_hull_meV_per_atom": 68, "magnetic_order": "none"}, "notes_on_the_results": {"notes": ["The conductivity would be 7% higher without four-phonon scattering, and unchanged in the relaxation-time approximation.", "Our own correction for the longest sound waves, which phono3py's mesh samples poorly, gives 14% of the conductivity.", "Tunnelling isn't calculated again for the mean values without four-phonon scattering, with one isotope of each element and in grains, but is held at 0.56 W/(m K).", "By the fitted force constants, the lowest optical mode at Γ is 74 cm⁻¹, moving the atoms mostly along b, with 54% of its kinetic energy on Ta, 30% on Sr (27% on Sr2) and 17% on O; and the lowest mode of the waves that double the cell, at q = (1/2, 1/2, 0), is 42 cm⁻¹, with 47% of its kinetic energy on Ta, 35% on Sr (21% on Sr2 and 15% on Sr1) and 17% on O.", "At 600 K its phonons are strongly damped. Heat then also shifts their frequencies, which is left out, and can change the value by a third or more.", "A separate calculation of its harmonic spectrum, by frozen waves, found no imaginary mode at its own wavevectors."]}, "run_times": {"this_property": ["Drawing of randomly displaced supercells: 2 s on 4 vCPUs (AMD EPYC).", "r²SCAN single point, 74 runs: from 9 s (78 atoms, 4 k-points) to 37 s (104 atoms, 4 k-points) on 16 vCPUs, summing to 24 min.", "r²SCAN DFPT permittivity and Born charges with their ground state (26 atoms, 30 k-points, further k-points of its own for the field's response): 19 s on 16 vCPUs (AMD EPYC).", "phono3py and FourPhonon, phonon Boltzmann transport with three-phonon scattering and randomly sampled four-phonon processes, after a fit of force constants to given forces (26 atoms, 250 three-phonon q-points): 9.7 min on 16 vCPUs (AMD EPYC).", "Together these used 8.9 vCPU-hours."]}}